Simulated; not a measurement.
{"formula": "Li3In2", "space_group": "R-3m", "property": "surface energy and work function", "of": {"face": "(1 0 -1 1)", "termination": "Li, with In at 0.78 Å, Li at 1.59 Å and In at 2.41 Å beneath it as cut"}, "method": {"name": "r²SCAN on a slab", "program": "dft", "known_error": "In our r²SCAN tests, work functions were 0.2 eV too low on average and up to 0.7 (37 faces of 16 crystals), and five elements' mean surface energies within 21% of measurement; compounds' are untested."}, "notes": ["The surface stress is rough: in our test on one face of a metal, it went from 0.8 to 1.9 N/m with the mesh and the thickness.", "The cut breaks 33.3 Li–In (2.85 to 3.38 Å), 12.5 Li–Li (2.82 to 2.92 Å) and 4.2 In–In (2.97 Å) bonds per nm², for the two new faces together.", "The slab is bare and stoichiometric. A learned potential (PET-OMat) chose its cut and starting positions, from which r²SCAN relaxed it. A reconstruction may have been missed, and no other thickness was tried."], "structure": {"cell": {"a": 4.732, "c": 14.652}, "sites": [["Li", "3a", 0, 0, 0], ["Li", "6c", 0, 0, 0.4037], ["In", "6c", 0, 0, 0.2065]], "relaxed_in": "r²SCAN", "starting_structure": "a measured one from the Crystallography Open Database", "slab": {"atoms": 20, "thickness_A": 15.8, "surface_cell": {"a": 4.73, "b": 5.6, "gamma": 115.0}}}, "values": {"surface_energy_J_per_m2": 0.76, "work_function_eV": 3.32, "tensile_surface_stress_averaged_over_directions_N_per_m": 1.1, "outer_atoms_move_out_from_slab_middle_A": {"Li": 0.31}}, "ground_state": {"method": "r²SCAN", "program": "dft", "energy_above_hull_meV_per_atom": 0, "magnetic_order": "none"}, "run_times": {"this_property": ["The learned potential PET-OMat, first guess at the structure, which DFT may not use (5 atoms): 10 s on 4 vCPUs (Intel Xeon).", "The learned potential PET-OMat, screening and relaxations of candidate slabs, 3 runs (at most 112 atoms): from 36 s (1 face) to 1.7 min (15 faces) on 16 vCPUs, summing to 3.0 min.", "r²SCAN relaxation in a fixed cell, 5 runs (cell with vacuum): from 8 s (15 atoms, 64 k-points, 4 steps) to 39 s (40 atoms, 28 k-points, 4 steps) on 16 vCPUs (Intel Xeon), summing to 2.2 min.", "r²SCAN single point, 4 runs: from 33 s (5 atoms, 2,016 k-points) to 76 s (5 atoms, 2,280 k-points) on 4 vCPUs (Intel Xeon), summing to 3.7 min.", "r²SCAN single point, 6 runs: from 23 s (20 atoms, 144 k-points, cell with vacuum) to 35 s (40 atoms, 60 k-points, cell with vacuum) on 16 vCPUs (Intel Xeon), summing to 3.0 min.", "Together these used 2.4 vCPU-hours.", "These runs were for 5 cuts of its faces together."]}}